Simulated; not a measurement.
{"formula": "Ca2Sn2S5", "space_group": "Cmc2_1", "property": "surface energy and band edges", "of": {"face": "(0 1 1)", "terminations": ["CaS2, with CaS2 at 0.58 Å and Sn at 1.00 Å beneath it as cut", "S, with Ca at 0.15 Å and S at 0.24 Å beneath it as cut"]}, "method": {"name": "r²SCAN+rVV10 on a slab", "program": "dft"}, "notes": ["The cut breaks 8.0 Ca–S (2.84 to 3.10 Å) bonds per nm², for the two new faces together.", "The slab's two sides differ, so its energy and stress are their means, and any pair of numbers is in the order of the terminations.", "The slab is bare and stoichiometric. A learned potential (PET-OMat) chose its cut and starting positions, from which r²SCAN+rVV10 relaxed it, with its middle held.", "The values leave out spin–orbit coupling.", "The remaining notes are on the crystal's structure and ground state.", "The gap in r²SCAN+rVV10 is typically 20 to 30% too narrow, by our tests."], "caution": "Some of these results are doubtful; see the notes after them.", "values": {"mean_surface_energy_J_per_m2": null, "ionisation_energy_eV": null, "electron_affinity_eV": null}, "structure": {"cell": {"a": 3.849, "b": 19.276, "c": 12.199}, "sites": [["Ca", "4a", 0, 0.1315, 0], ["Ca", "4a", 0, 0.1472, 0.3305], ["Sn", "4a", 0, 0.2021, 0.6144], ["Sn", "4a", 0, 0.4741, 0.2545], ["S", "4a", 0, 0.0064, 0.6316], ["S", "4a", 0, 0.2749, 0.9646], ["S", "4a", 0, 0.3326, 0.6599], ["S", "4a", 0, 0.3604, 0.3294], ["S", "4a", 0, 0.4493, 0.9035]], "relaxed_in": "r²SCAN+rVV10", "starting_structure": "a calculated one from the Open Quantum Materials Database", "slab": {"atoms": 54, "thickness_A": 15.5, "surface_cell": {"a": 3.85, "b": 22.81, "gamma": 90.0}}}, "ground_state": {"method": "r²SCAN+rVV10", "program": "dft", "energy_above_hull_meV_per_atom": 108, "magnetic_order": "none"}, "notes_on_the_results": {"notes": ["More than 3.5 Å below the face, neighbouring atoms move 0.7 Å against each other as the slab relaxes, so it may no longer be a piece of this crystal. So its figures are unreliable, and none is given as a value."], "on_the_method": {"known_error": "None applies, since it gives no value."}}, "run_times": {"this_property": ["The learned potential PET-OMat, first guess at the structure, which DFT may not use (18 atoms): 9 s on 4 vCPUs (AMD EPYC).", "The learned potential PET-OMat, screening and relaxations of candidate slabs, 5 runs (at most 128 atoms): from 43 s (1 face) to 5.4 min (14 faces) on 16 vCPUs, summing to 15 min.", "r²SCAN+rVV10 relaxation in a fixed cell, 7 runs (cell with vacuum): from 23 s (36 atoms, 10 k-points, 6 steps) to 3.6 min (54 atoms, 20 k-points, 6 steps) on 16 vCPUs, summing to 12 min.", "r²SCAN+rVV10 single point, 24 runs: from 9 s (18 atoms, 52 k-points) to 12 min (108 atoms, 32 k-points, cell with vacuum) on 16 vCPUs, summing to 48 min.", "r²SCAN+rVV10 single point, 4 runs (18 atoms): from 30 s (36 k-points) to 36 s (30 k-points) on 4 vCPUs (Intel Xeon), summing to 2.1 min.", "r²SCAN+rVV10 single point with band energies, 2 runs (cell with vacuum): 3.1 min (54 atoms, 12 k-points, bands at 21 k-points) and 14 min (162 atoms, 6 k-points, bands at 9 k-points) on 16 vCPUs (Intel Xeon).", "r²SCAN+rVV10 single point with band energies, 2 runs (18 atoms, bands at 1 k-point): 9 s (20 k-points) and 36 s (60 k-points) on 4 vCPUs.", "HSE06 single point with band energies (18 atoms, 60 k-points, bands at 1 k-point): 31 s on 32 vCPUs (Intel Xeon).", "HSE06 single point (108 atoms, 2 k-points, cell with vacuum): 5.7 min on 16 vCPUs (Intel Xeon).", "Together these used 26 vCPU-hours.", "These runs were for 8 cuts of its faces together."]}}